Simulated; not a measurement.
{"formula": "Li3VO4", "space_group": "Pnma", "property": "lattice thermal conductivity", "of": {"temperature_K": 600}, "method": {"name": "the phonons' Boltzmann equation with three-phonon, four-phonon and isotope scattering, and wave-like tunnelling between branches, on forces from r²SCAN", "program": "The DFT code, phono3py 4.13 and FourPhonon 1.3, with our own scripts for the force constants", "known_error": "In our test of r²SCAN near 300 K on 7 crystals with such strongly damped phonons, it was typically a factor of 1.4 from the measured value, and mostly too low."}, "notes": ["The crystal is taken as perfectly ordered, and any mixing of its elements on one kind of site, as in a solid solution, would usually lower the conductivity, and greatly if their masses differ widely.", "The conductivity is a mean over directions, for the perfect lattice as it is at 0 K, whether or not that survives to this temperature.", "The force constants were fitted to the forces in 46 randomly displaced supercells, with Born charges found by perturbation theory with r²SCAN.", "The strongest bonds set the cubic forces' share, which says little of a loosely held atom.", "The carriers' medians are weighted by the heat that each mode carries, and that of the free path needn't be the product of the other two. These medians follow whichever modes still carry the heat, so more scattering can raise them.", "Branches are counted from the lowest at each wavevector.", "The phonons' mesh has 147 wavevectors, and a listed mode's share of the heat is that of all its equivalent wavevectors together. The modes nearest Γ also stand for the longer waves that the mesh misses, so their shares, and those of the lowest frequencies, depend on the mesh.", "Tunnelling between branches is in the conductivity, and is left out of the shares of the heat and of the medians.", "An element's sites are numbered in the order in which the structure lists them.", "Wavevectors q are in the reciprocal axes of the conventional cell.", "The remaining notes are on the crystal's structure and ground state.", "In a chromate or an alkali metal's vanadate, the gap in r²SCAN can be too wide, as four were by 15 to 23% in our tests."], "caution": "Some of these results are doubtful; see the notes after them.", "structure": {"cell": {"a": 10.795, "b": 6.294, "c": 5.052}, "sites": [["Li", "4c", 0.079, 0.25, 0.1931], ["Li", "8d", 0.1665, 0.5042, 0.812], ["V", "4c", 0.4141, 0.25, 0.8169], ["O", "4c", 0.0635, 0.25, 0.7942], ["O", "4c", 0.4137, 0.25, 0.157], ["O", "8d", 0.1616, 0.5275, 0.2073]], "relaxed_in": "r²SCAN", "starting_structure": "a calculated one from the Materials Project"}, "values": {"conductivity_W_per_m_K": 5.6, "conductivity_by_axis_W_per_m_K": {"a": 4.7, "b": 6.3, "c": 5.9}, "isotopically_pure_conductivity_W_per_m_K": 5.7, "conductivity_in_100_nm_grains_W_per_m_K": 4.4, "conductivity_by_axis_within_one_100_nm_grain_W_per_m_K": {"a": 3.5, "b": 4.9, "c": 4.7}, "frequency_below_which_heat_is_carried_in_100_nm_grains_cm-1": {"50%": 87, "90%": 231}, "percent_of_heat_by_the_lowest_three_branches_in_100_nm_grains": 56, "lattice_thermal_diffusivity_mm2_per_s": 1.6, "isochoric_heat_capacity_MJ_per_m3_K": 3.48, "heat_carriers": {"median_free_path_nm": 22, "median_speed_km_per_s": 3.4, "median_lifetime_ps": 5.4, "percent_of_heat_capacity_that_carries_half_the_heat": 0.85}, "frequency_below_which_heat_is_carried_cm-1": {"50%": 78, "90%": 199}, "percent_of_heat_by_frequency_cm-1": {"0 to 50": 24, "50 to 100": 45, "100 to 150": 16, "150 to 200": 5, "200 to 250": 4, "250 to 300": 1, "300 to 350": 1, "over 350": 4}, "percent_of_heat_by_branch": {"1": 24, "2": 29, "3": 12, "4": 6, "5": 8, "6": 2, "7 to 96": 19}, "modes_that_carry_the_most_heat": [{"branch": 1, "at": "q = (0, 1/7, 0)", "equivalent_wavevectors": 2, "frequency_cm-1": 27, "speed_km_per_s": 3.7, "lifetime_ps": 52, "percent_of_heat": 3.4}, {"branch": 1, "at": "q = (1/3, 0, 0)", "equivalent_wavevectors": 2, "frequency_cm-1": 37, "speed_km_per_s": 3.4, "lifetime_ps": 32, "percent_of_heat": 2.9}, {"branch": 2, "at": "q = (0, 1/7, 0)", "equivalent_wavevectors": 2, "frequency_cm-1": 32, "speed_km_per_s": 4.2, "lifetime_ps": 34, "percent_of_heat": 2.8}, {"branch": 2, "at": "q = (0, 0, 1/7)", "equivalent_wavevectors": 2, "frequency_cm-1": 39, "speed_km_per_s": 4.0, "lifetime_ps": 26, "percent_of_heat": 2.8}, {"branch": 2, "at": "q = (0, 1/7, 1/7)", "equivalent_wavevectors": 4, "frequency_cm-1": 45, "speed_km_per_s": 3.7, "lifetime_ps": 19, "percent_of_heat": 2.7}, {"branch": 2, "at": "q = (1/3, 0, 1/7)", "equivalent_wavevectors": 4, "frequency_cm-1": 53, "speed_km_per_s": 3.7, "lifetime_ps": 16, "percent_of_heat": 2.6}, {"branch": 2, "at": "q = (1/3, 1/7, 0)", "equivalent_wavevectors": 4, "frequency_cm-1": 50, "speed_km_per_s": 3.8, "lifetime_ps": 15, "percent_of_heat": 2.5}, {"branch": 2, "at": "q = (1/3, 0, 0)", "equivalent_wavevectors": 2, "frequency_cm-1": 39, "speed_km_per_s": 3.7, "lifetime_ps": 23, "percent_of_heat": 2.5}], "heat_capacity_weighted_anharmonic_linewidth_percent_of_frequency": 4.2, "that_linewidth_without_four_phonon_scattering_percent": 2.2, "cubic_forces_at_classical_thermal_displacements_percent_of_harmonic": 23, "four_phonon_percent_of_heat_carrying_phonons_scattering": 14, "tunnelling_percent_of_conductivity": 15}, "ground_state": {"method": "r²SCAN", "program": "dft", "energy_above_hull_meV_per_atom": 5, "magnetic_order": "none"}, "notes_on_the_results": {"notes": ["The conductivity would be 16% higher without four-phonon scattering, and unchanged in the relaxation-time approximation.", "Our own correction for the longest sound waves, which phono3py's mesh samples poorly, gives 14% of the conductivity.", "The grains' walls are taken to scatter every phonon. The conductivity in grains includes 0.84 W/(m K) of tunnelling, which was calculated again with the walls' scattering added to the modes' widths. The values by axis within one grain include tunnelling.", "Tunnelling isn't calculated again for the mean values without four-phonon scattering and with one isotope of each element, but is held at 0.83 W/(m K).", "By the fitted force constants, the lowest optical mode at Γ is 83 cm⁻¹, moving the atoms mostly along b, with 48% of its kinetic energy on O (27% on O3 and 11% on O1), 40% on V and 13% on Li; and the lowest mode of the waves that double the cell, at q = (1/2, 0, 0), is 53 cm⁻¹, moving the atoms mostly along b, with 47% of its kinetic energy on O (24% on O3 and 12% on O1), 38% on V and 15% on Li. A mode can be low because its atoms are heavy, so these shares needn't show which atom is held most loosely.", "At 600 K its phonons are strongly damped. Heat then also shifts their frequencies, which is left out, and can change the value by a third or more.", "A separate calculation of its harmonic spectrum, by frozen waves, found no imaginary mode at its own wavevectors.", "The remaining notes are on the crystal's structure and ground state.", "The crystal lies 5 meV per atom above another structure of this formula, a measured one (COD 1528868) in space group Pmn2_1."]}, "run_times": {"this_property": ["Drawing of randomly displaced supercells: 2 s on 4 vCPUs (Intel Xeon).", "r²SCAN single point, 44 runs: from 8 s (96 atoms, 3 k-points) to 26 s (160 atoms, 6 k-points) on 16 vCPUs (AMD EPYC), summing to 9.8 min.", "r²SCAN single point, 6 runs: from 17 s (128 atoms, 1 k-point) to 20 s (96 atoms, 2 k-points) on 4 vCPUs, summing to 1.9 min.", "r²SCAN DFPT permittivity and Born charges with their ground state (32 atoms, 36 k-points, further k-points of its own for the field's response): 14 s on 16 vCPUs (AMD EPYC).", "phono3py and FourPhonon, phonon Boltzmann transport with three-phonon scattering and randomly sampled four-phonon processes, after a fit of force constants to given forces (32 atoms, 147 three-phonon q-points): 5.8 min on 16 vCPUs (AMD EPYC).", "Together these used 4.4 vCPU-hours."]}}